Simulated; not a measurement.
{"subject": "Diffusion of one Mo adatom on one layer of pseudomorphic Au on W(110)", "series": ["Adatoms on one layer of pseudomorphic Au on W(110), in which the adatom changes", "Mo adatoms on W(110), with a pseudomorphic cap beneath them, in which the cap changes"], "substrate": "The cell has Au₁₆W₄₈ and one adatom, in 10.95 × 10.95 Å at 109°, and is 22.2 Å high. It was cut from the bcc crystal (a = 3.162 Å in r²SCAN+rVV10), with close-packed rows along x, and its lowest 32 atoms are held. The added element's arrangement is a chosen model, begun on the sites that continue the metal's own stacking, and wasn't compared with others, such as mixed, clustered or misfitted ones. The clean slab was relaxed in each semilocal method, also from one random shake, after which it distorted by up to 0.51 Å in r²SCAN+rVV10 (which lowers the cell by 0.55 eV). Each method keeps its own lowest structure, and the others' began from r²SCAN+rVV10's. No other reconstruction was tried, whatever the real face does.", "method": {"r²SCAN+rVV10": "Plane-wave PAW in the DFT code, with a cutoff of 450 eV (the middle of a smooth one), 3 × 3 k-points centred on Γ, Gaussian smearing of 0.15 eV extrapolated to zero, and a dipole correction. Spin is collinear, with a free moment. Each site and saddle is converged to 0.03 eV/Å on DFT's own forces, and each saddle's DFT curvature along its path is negative or nearly zero, unless a doubt says otherwise. Forces had an SCF tolerance of 1e-6 eV an atom, which is looser than the default. Each energy had the default, and the program's search for lower electronic states.", "PBEsol": "Converged in the same way at its own lattice constant (-0.2%), with a cutoff of 420 eV. Its points began at r²SCAN+rVV10's, and it had no search of its own for other sites or paths.", "RPBE": "Converged in the same way at its own lattice constant (+1.1%), with a cutoff of 420 eV. Its points began at r²SCAN+rVV10's, and it had no search of its own for other sites or paths.", "search": "The learned potential PET-MAD-S v1.6.0 and then PET-OMat-S v1.0.0, corrected to this case's 24 r²SCAN+rVV10 points, proposed the structures. From 9 unlike places it found 1 site and traced 2 paths between sites, and 2 exchanges with one surface atom, of which DFT followed the lowest if it came within about 0.6 eV of the hops. Every energy here is DFT's, but which sites a saddle joins, and the stability of each point in other directions, rest on that corrected potential.", "left_out": "The energies have no zero-point or thermal part, and no spin–orbit coupling. The cell is neutral, and the surface has no defects but those named."}, "known_errors": ["No measurement on a strained, capped, alloyed or partly covered metal was compared. Against 87 measured barriers on flat faces, mostly of metals, r²SCAN+rVV10's median error is 26% (0.08 eV), more often too high than too low, which misses our mark of 20%. Between cases that share an adatom or a substrate and differ by over 0.1 eV, it has the right order in 169 of 186 pairs, with a mean error of 47% of the mean difference. The measurements have errors too, and those of different laboratories sometimes differ severalfold. On the 67 that all three have, the median errors are 25% in r²SCAN+rVV10, 26% in PBEsol and 19% in RPBE.", "Against 26 measured adsorption energies of metal atoms, nearly all on metals, r²SCAN+rVV10's median error is 26% (0.53 eV; always guessing the measured median gives 15%), and it binds too strongly in 21. That misses our mark of 10%.", "A harder search from other starts, begun on another potential, was made for 24 random cases of this sort. It changed none of 31 barriers by over 0.03 eV, and 2 more had a value in only one of the searches. Rearranged structures are only met by chance, and it met one over 0.1 eV below the usual search's lowest in 1 of those cases. In one its lowest site was 1.6 eV (20%) higher.", "In 15 random cases on flat metals, two more layers with a finer k-mesh and more vacuum changed barriers by a mean of 0.01 eV (2% of their mean size) and at most 0.03 eV, and adsorption energies by a mean of 0.04 eV (1% or less of their mean size) and at most 0.14 eV. In 1 case the larger cell gave no barrier. In one more the two cells' lowest sites were unlike structures, 2.8 eV apart.", "In 11 random cases on flat metals, a wider cell changed barriers by a mean of 0.01 eV (3% of their mean size) and at most 0.07 eV, and adsorption energies by a mean of 0.04 eV (1% of their mean size) and at most 0.11 eV. In one more the two cells' lowest sites were unlike structures, 1.1 eV apart."], "meanings": "An adsorption energy is from the clean slab and the free atom, and is negative where the atom binds. A barrier for hopping is the highest saddle on the lowest route that was found from the adatom's lowest site to a copy of it, less that site's energy. A structure counts as rearranged, and not as a site, if an atom of the slab has left its place, or if the adatom lies over 2 Å below where it would touch the slab from above (by covalent radii). In an exchange the adatom takes a surface atom's place, and that atom becomes the adatom. Its barrier also counts from the lowest site.", "energies_eV": {"barrier for hopping, in the easiest direction": {"r²SCAN+rVV10": 0.312, "PBEsol": 0.434, "RPBE": 0.294}, "barrier for exchange with a surface atom": {"r²SCAN+rVV10": 0.597, "PBEsol": 0.616, "RPBE": 0.282}, "adsorption energy": {"r²SCAN+rVV10": -2.747, "PBEsol": -3.154, "RPBE": -2.151}, "energy after an exchange, from the adatom's lowest site": {"r²SCAN+rVV10": -2.605}}, "agreement_between_methods": ["The barrier for hopping spans 0.140 eV among these 3 methods, or 40% of their mean size.", "The adsorption energy spans 1.003 eV among these 3 methods, or 37% of their mean size.", "Of the easiest hop and exchange, the easiest hop is lower in r²SCAN+rVV10 and PBEsol, while the two lie within 0.02 eV in RPBE.", "They agree on the sign of each energy that more than one of them gives."], "rates_per_second": {"about": "At 25, 100, 250 and 400 °C, for crossing one copy of that saddle from the site that its barrier counts from, by transition-state theory with no tunnelling or recrossing. Every method takes r²SCAN+rVV10's prefactors, which treat the adatom alone, on a held slab, as a quantum harmonic oscillator. The prefactors haven't been checked against measurements, and an error of 0.1 eV in a barrier changes a rate 49-fold at 25 °C and 5.6-fold at 400 °C.", "hopping, in the easiest direction": {"prefactor": "2.0e12, 2.0e12, 2.0e12, 2.0e12 (from vibrations of 1.7, 2.9 and 4.1 THz at the site, and 2.4 and 4.2 THz across the saddle)", "r²SCAN+rVV10": "1.1e7, 1.2e8, 2.0e9, 9.4e9", "PBEsol": "9.4e4, 2.8e6, 1.3e8, 1.1e9", "RPBE": "2.2e7, 2.2e8, 3.0e9, 1.3e10", "fastest_over_slowest": "2.3e2, 78, 22, 11"}, "exchange with a surface atom": {"prefactor": "2.0e12, 2.0e12, 2.0e12, 2.0e12 (assumed to be that for hopping in the easiest direction, so these rates may be tenfold off or more)", "r²SCAN+rVV10": "1.6e2, 1.8e4, 3.6e6, 6.9e7", "PBEsol": "7.9e1, 9.7e3, 2.4e6, 5.0e7", "RPBE": "3.5e7, 3.2e8, 3.9e9, 1.6e10", "fastest_over_slowest": "4.4e5, 3.2e4, 1.7e3, 3.2e2"}}, "routes_in_r²SCAN+rVV10": {"barrier for hopping, in the easiest direction": "Routes of this height span the whole plane. On the corrected potential one of them has 1 move, of 2.7 Å, and advances by (-2.7, 0.0) Å.", "barrier for exchange with a surface atom": "On the corrected potential the Au atom that is pushed out ends 2.9 Å from where the adatom was, along [001]."}, "sites_and_saddles_in_r²SCAN+rVV10": {"lowest site": {"place": "a long bridge (the lattice's own site)", "nearest_neighbours_A": "2 Au at 2.72, 1 Au at 2.90, 1 Au at 2.96", "height_over_the_clean_slab's_outermost_atom_A": 2.06, "most_displaced_atom_of_the_slab": "Au, by 0.16 Å", "adatom's_Bader_charge_e": 0.65, "adatom's_Hirshfeld_moment_muB": 4.06, "cell's_moment_muB": 3.76, "change_in_the_work_function_eV": -0.6, "atoms_around_the_adatom_A": "Mo 0.00 0.00 0.00; Au -1.05 -1.39 -2.09; Au 0.96 1.45 -2.09; Au 1.69 -1.20 -2.03; Au -1.79 1.26 -1.99; W -0.44 0.31 -4.38; Au -0.03 -3.93 -2.05; Au 3.69 1.34 -2.05"}, "saddle of the hop": {"energy_over_the_lowest_site_eV": 0.312, "place": "a short bridge", "nearest_neighbours_A": "2 Au at 2.70", "height_over_the_clean_slab's_outermost_atom_A": 2.24, "most_displaced_atom_of_the_slab": "Au, by 0.13 Å", "adatom's_Bader_charge_e": 0.58, "adatom's_Hirshfeld_moment_muB": 4.34, "cell's_moment_muB": 3.96, "change_in_the_work_function_eV": -0.69, "adatom's_rough_share_of_the_motion_along_the_path": 0.97, "atoms_around_the_adatom_A": "Mo 0.00 0.00 0.00; Au -0.50 1.32 -2.30; Au 0.50 -1.31 -2.31; Au 2.24 1.22 -2.16; Au -2.22 -1.33 -2.15; Au -3.22 1.21 -2.22; Au 3.24 -1.33 -2.23"}, "saddle of the exchange": {"energy_over_the_lowest_site_eV": 0.597, "nearest_neighbours_A": "1 Au at 2.59, 1 Au at 2.68, 2 Au at 2.82", "height_over_the_clean_slab's_outermost_atom_A": 1.96, "most_displaced_atom_of_the_slab": "Au, by 1.85 Å, with its neighbours 1 Mo at 2.59, 1 Au at 2.72, 1 Au at 2.73, 1 Au at 2.76 Å", "adatom's_Bader_charge_e": 0.75, "adatom's_Hirshfeld_moment_muB": 3.66, "cell's_moment_muB": 3.3, "change_in_the_work_function_eV": -0.35, "adatom's_rough_share_of_the_motion_along_the_path": 0.24, "atoms_around_the_adatom_A": "Mo 0.00 0.00 0.00; Au -1.45 -2.11 -0.42; Au 0.98 1.43 -2.04; Au -1.73 1.12 -1.93; Au 1.59 -1.22 -1.99; Au -3.52 -1.31 -2.00; Au 0.00 -3.73 -2.04; W -0.35 0.26 -4.27"}, "end of the exchange": {"energy_over_the_lowest_site_eV": -2.605, "nearest_neighbours_A": "1 W at 2.58, 1 W at 2.61, 1 W at 2.62, 1 Au at 2.69, 1 Au at 2.73, 1 Au at 2.74, 2 Au at 2.78", "height_over_the_clean_slab's_outermost_atom_A": -0.31, "most_displaced_atom_of_the_slab": "Au, by 2.39 Å, with its neighbours 1 Mo at 2.69, 1 Au at 2.73, 1 Au at 2.83 Å", "place": "in the place of the atom that it pushed out", "adatom's_Bader_charge_e": 0.62, "adatom's_Hirshfeld_moment_muB": 0.0, "change_in_the_work_function_eV": -0.08, "atoms_around_the_adatom_A": "Mo 0.00 0.00 0.00; W 0.47 1.53 -2.02; W -1.33 -1.04 -1.99; W 1.38 -1.04 -1.98; Au -0.67 -1.24 2.29; Au -0.99 2.53 0.30; Au -2.71 -0.06 0.38; Au 0.91 -2.60 0.37; Au 2.75 -0.14 0.38; Au 1.75 2.40 0.34; Au -1.87 -2.69 0.30; W -2.26 1.51 -1.98; W 3.20 1.49 -1.97; W -0.42 -3.63 -1.99"}}, "clean_surface": {"work_function_eV": {"r²SCAN+rVV10": 5.0, "PBEsol": 5.05, "RPBE": 4.74}, "top_layer's_d_band_centre_from_the_Fermi_level_eV": {"r²SCAN+rVV10": {"Au": -4.29}}}, "free_atom": {"moment_muB": {"r²SCAN+rVV10": 6.0, "PBEsol": 6.0, "RPBE": 6.0}}, "run_times": ["r²SCAN+rVV10 relaxation of a bulk metal in the DFT code (1 atoms): 9 s on 8 vCPUs (AMD EPYC).", "r²SCAN+rVV10 relaxation of a clean slab (64 atoms): 449 s on 16 vCPUs (AMD EPYC).", "search for sites and paths on the learned potential PET-MAD-S v1.6.0 (65 atoms): 346 s on 8 vCPUs (AMD EPYC).", "r²SCAN+rVV10 single points that steer the search in the DFT code, 6 runs (65 atoms): 87 to 726 s each on 16 vCPUs (AMD EPYC, AMD EPYC 9755, Intel Xeon).", "search for sites and paths on the learned potential PET-OMat-S v1.0.0, corrected to the DFT points so far, 4 runs (65 atoms): 124 to 228 s each on 8 vCPUs (AMD EPYC, Intel Xeon).", "r²SCAN+rVV10 points that settle a minimum, and its search for lower states, in the DFT code, 3 runs (65 atoms): 650 to 1,812 s each on 16 vCPUs (AMD EPYC 9755, Intel Xeon).", "r²SCAN+rVV10 points that settle a saddle, and its search for lower states, in the DFT code, 2 runs (65 atoms): 477 to 597 s each on 16 vCPUs (AMD EPYC, Intel Xeon).", "r²SCAN+rVV10 single point of a clean slab, with the search for lower states, in the DFT code (64 atoms): 470 s on 16 vCPUs (Intel Xeon).", "r²SCAN+rVV10 states of a free atom in the DFT code (1 atoms): 25 s on 8 vCPUs (AMD EPYC).", "r²SCAN+rVV10 single points for the adatom's vibrations in the DFT code, 2 runs (65 atoms): 473 to 710 s each on 16 vCPUs (AMD EPYC, Intel Xeon).", "PBEsol relaxation of a bulk metal in the DFT code (1 atoms): 8 s on 8 vCPUs (AMD EPYC).", "PBEsol relaxation of a clean slab, 2 runs (64 atoms): 27 to 216 s each on 16 vCPUs (AMD EPYC).", "PBEsol single point of a clean slab, with the search for lower states, in the DFT code (64 atoms): 218 s on 16 vCPUs (AMD EPYC).", "PBEsol states of a free atom in the DFT code (1 atoms): 10 s on 8 vCPUs (AMD EPYC).", "PBEsol points that settle a minimum, and its search for lower states, in the DFT code (65 atoms): 254 s on 16 vCPUs (AMD EPYC).", "PBEsol points that settle a saddle, and its search for lower states, in the DFT code, 2 runs (65 atoms): 308 to 311 s each on 16 vCPUs (AMD EPYC).", "RPBE relaxation of a bulk metal in the DFT code (1 atoms): 7 s on 8 vCPUs (AMD EPYC).", "RPBE relaxation of a clean slab, 2 runs (64 atoms): 28 to 196 s each on 16 vCPUs (AMD EPYC).", "RPBE single point of a clean slab, with the search for lower states, in the DFT code (64 atoms): 236 s on 16 vCPUs (AMD EPYC).", "RPBE states of a free atom in the DFT code (1 atoms): 9 s on 8 vCPUs (AMD EPYC).", "RPBE points that settle a minimum, and its search for lower states, in the DFT code (65 atoms): 360 s on 16 vCPUs (Intel Xeon).", "RPBE points that settle a saddle, and its search for lower states, in the DFT code, 2 runs (65 atoms): 598 to 888 s each on 16 vCPUs (Intel Xeon)."]}